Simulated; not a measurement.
{"formula": "C4H14Cl4N2Sn", "space_group": "P2_1/c", "property": "electric field gradients and quadrupole couplings", "method": {"name": "r²SCAN+rVV10", "program": "dft", "known_error": "In our tests on 74 crystals, 83 quadrupole couplings of various elements lay typically 10% from the measured ones, and within 25% four times in five, though small ones can be far off."}, "notes": ["The gradients are for atoms at rest. Vzz is the tensor's principal value of largest size. A coupling is the size of eQVzz/h, for the isotope's tabulated quadrupole moment Q (Stone, IAEA, INDC(NDS)-0833, 2021). A site's number counts its element's sites in the structure's order.", "Spin–orbit coupling is left out, which can move the gradients at and beside Sn. In our tests it moved some heavy elements' by next to nothing, and Bi's in Bi₂Se₃ by over half.", "Our tests had no ²H, and no ¹⁴N in a molecule. Where water or a CH₃, NH₃ or NH₄ group turns, a measured coupling is an average, and can be far smaller.", "The remaining notes are on the crystal's structure and ground state.", "In a crystal of molecules, the gap in r²SCAN+rVV10 was typically 35 to 45% narrower than by G₀W₀ in our tests."], "caution": "Some of these results are doubtful; see the notes after them.", "structure": {"cell": {"a": 6.266, "b": 7.982, "c": 11.914, "beta": 110.12}, "sites": [["N", "4e", 0.2966, 0.1728, 0.071], ["H", "4e", 0.1518, 0.0993, 0.598], ["H", "4e", 0.1522, 0.1305, 0.4498], ["H", "4e", 0.3451, 0.1941, 0.2539], ["H", "4e", 0.3928, 0.1354, 0.0212], ["H", "4e", 0.4098, 0.0802, 0.5676], ["H", "4e", 0.4028, 0.7161, 0.283], ["H", "4e", 0.4736, 0.015, 0.2146], ["Sn", "2a", 0, 0, 0], ["C", "4e", 0.2485, 0.1472, 0.5445], ["C", "4e", 0.4376, 0.1478, 0.1979], ["Cl", "4e", 0.0111, 0.0695, 0.8034], ["Cl", "4e", 0.2773, 0.7223, 0.5175]], "relaxed_in": "r²SCAN+rVV10", "starting_structure": "a measured one from the Crystallography Open Database"}, "values": {"sites": {"N": {"Vzz_1e21_V_per_m2": -3.99, "asymmetry": 0.44, "isotope": "14N", "quadrupole_coupling_size_MHz": 1.97, "highest_NQR_line_MHz": 1.7}, "H1": {"Vzz_1e21_V_per_m2": 2.75, "asymmetry": 0.07, "isotope": "2H", "quadrupole_coupling_size_MHz": 0.19, "highest_NQR_line_MHz": 0.146}, "H2": {"Vzz_1e21_V_per_m2": 2.72, "asymmetry": 0.07, "isotope": "2H", "quadrupole_coupling_size_MHz": 0.188, "highest_NQR_line_MHz": 0.144}, "H3": {"Vzz_1e21_V_per_m2": 2.74, "asymmetry": 0.08, "isotope": "2H", "quadrupole_coupling_size_MHz": 0.19, "highest_NQR_line_MHz": 0.146}, "H4": {"Vzz_1e21_V_per_m2": 3.14, "asymmetry": 0.06, "isotope": "2H", "quadrupole_coupling_size_MHz": 0.217, "highest_NQR_line_MHz": 0.166}, "H5": {"Vzz_1e21_V_per_m2": 2.72, "asymmetry": 0.06, "isotope": "2H", "quadrupole_coupling_size_MHz": 0.188, "highest_NQR_line_MHz": 0.144}, "H6": {"Vzz_1e21_V_per_m2": 2.66, "asymmetry": 0.07, "isotope": "2H", "quadrupole_coupling_size_MHz": 0.184, "highest_NQR_line_MHz": 0.141}, "H7": {"Vzz_1e21_V_per_m2": 2.78, "asymmetry": 0.08, "isotope": "2H", "quadrupole_coupling_size_MHz": 0.192, "highest_NQR_line_MHz": 0.148}, "Sn": {"Vzz_1e21_V_per_m2": -3.87, "asymmetry": 0.91}, "C1": {"Vzz_1e21_V_per_m2": 3.53, "asymmetry": 0.05}, "C2": {"Vzz_1e21_V_per_m2": 3.61, "asymmetry": 0.03}, "Cl1": {"Vzz_1e21_V_per_m2": 17.8, "asymmetry": 0.12, "Vzz_axis": "towards a neighbouring Sn", "isotope": "35Cl", "quadrupole_coupling_size_MHz": 35.2, "highest_NQR_line_MHz": 17.6}, "Cl2": {"Vzz_1e21_V_per_m2": 16.2, "asymmetry": 0.22, "Vzz_axis": "towards a neighbouring Sn", "isotope": "35Cl", "quadrupole_coupling_size_MHz": 32.0, "highest_NQR_line_MHz": 16.1}}}, "ground_state": {"method": "r²SCAN+rVV10", "program": "dft", "energy_above_hull_meV_per_atom": 101, "magnetic_order": "none"}, "notes_on_the_results": {"notes": ["By Löwdin's projections, Cl1's p orbital along the axis of Vzz holds 1.63 electrons, and the two across it 1.94 each on average; Cl2's p orbital along the axis of Vzz holds 1.64 electrons, and the two across it 1.93 each on average. These counts move charge from anions to cations, so they compare only between sites with like neighbours, and to about 0.03 electron. In our tests such counts followed large changes of a gradient, but not always those of about 10%.", "Where the asymmetry is near 1, Vzz's sign and axis say little."]}, "run_times": {"this_property": ["r²SCAN+rVV10 single point with electric field gradients (50 atoms, 72 k-points): 17 s on 16 vCPUs (AMD EPYC).", "r²SCAN+rVV10 single point (50 atoms, 72 k-points): 27 s on 16 vCPUs (AMD EPYC).", "Together these used 12 vCPU-minutes."]}}